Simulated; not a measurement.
{"formula": "Na3Co3MnO8", "space_group": "R-3m", "property": "relaxed structure and formation energy", "method": {"name": "r²SCAN+U (U = 2.3 eV on Co and 1.7 eV on Mn)", "program": "dft", "known_error": "On oxides and halides with a U in our tests, it missed measured formation enthalpies by 0.03 eV per atom and volumes by 1% on average. Its competing phases and elements may have used any of our builds. Put on one zero, their energies agreed within 0.13 meV per atom in nine of ten, but about one magnetic run in fifty ended in another state."}, "notes": ["A learned potential took the relaxation's first steps, and DFT finished it. No distortion of lower symmetry was looked for, except any that an order of spins or orbitals brings, so the crystal may be unstable against one.", "The hull is built from a list of measured and predicted phases of these elements, in the same method. Most of those were relaxed by a learned potential and then loosely by DFT, which in a few left the potential's cell as it was.", "The energies of the metals with a U, and of O₂, F₂ and Cl₂, each have a shift that is fitted to measured formation enthalpies.", "A label such as O1 counts that element's sites, in the structure's order.", "The formation energy is relative to bcc Na, Co's fitted energy, Mn's fitted energy and O₂'s fitted energy.", "Our list of phases has no other structure of this formula, so none was compared.", "Its gap is called direct or indirect in the zone of the magnetic cell, which is twice as large as the crystal's primitive cell and folds its bands.", "In our tests on oxides, the gap in r²SCAN with a U missed measured ones by 0.5 eV on average, and was about as often too wide as too narrow.", "r²SCAN+U can choose the wrong magnetic order, or give one to a crystal that really has none."], "values": {"formation_energy_eV_per_atom": -1.629, "energy_above_hull_meV_per_atom": 8, "band_gap_eV": 2.5, "gap_is_direct": true, "least_direct_gap_eV": 2.5, "density_g_per_cm3": 4.75, "volume_Å3_per_atom": 9.99, "magnetic_order": "antiferromagnetic", "kind_of_order_is_decided_in_this_method": true, "net_moment_μB_per_formula_unit": 0.0, "dimensions_of_bonding": 3, "is_polar": false, "nearest_neighbours_Å": {"Mn–O": 1.91, "Co–O": 1.93, "Na–O": 2.34}, "neighbours": {"Na": "6 O at 2.34 Å", "Co": "6 O at 1.93 Å [CoO₆ octahedron, angles 84 to 96°]", "Mn": "6 O at 1.91 Å [MnO₆ octahedron, angles 85 to 95°]", "O1": "3 Co at 1.93 Å and 3 Na at 2.34 Å", "O2": "1 Mn at 1.91 Å, 2 Co at 1.93 Å and 2 Na at 2.34 Å"}, "shortest_distances_of_other_pairs_Å": {"Na–Na": 2.85, "Co–Co": 2.85, "Co–Mn": 2.85, "Na–Co": 3.13, "Na–Mn": 3.13}, "lowest_mixture_of_other_formulas": [{"formula": "Na2Co2MnO6", "space_group": "C2/m", "share_of_atoms": 0.733, "formation_energy_eV_per_atom": -1.675, "structure_is_by_analogy": true}, {"formula": "NaCoO2", "space_group": "R-3m", "share_of_atoms": 0.267, "formation_energy_eV_per_atom": -1.532, "structure_is_from": "the Materials Project"}], "energy_above_that_mixture_meV_per_atom": 8}, "structure": {"cell": {"a": 5.694, "c": 16.01}, "sites": [["Na", "9d", 0.5, 0, 0.5], ["Co", "9e", 0.5, 0, 0], ["Mn", "3a", 0, 0, 0], ["O", "6c", 0, 0, 0.2707], ["O", "18h", 0.1648, 0.8352, 0.0623]], "relaxed_in": "r²SCAN+U (U = 2.3 eV on Co and 1.7 eV on Mn)", "before_relaxation": {"source": "a calculated one, made by putting other elements into a structure from the Materials Project or the Crystallography Open Database and relaxing it with the learned potential PET-OMat", "space_group": "R-3m", "cell": {"a": 5.744, "c": 16.343}, "sites": [["Na", "9d", 0.5, 0, 0.5], ["Co", "9e", 0.5, 0, 0], ["Mn", "3a", 0, 0, 0], ["O", "6c", 0, 0, 0.272], ["O", "18h", 0.1653, 0.8347, 0.0617]]}}, "notes_on_the_results": {"notes": ["Through its 6 O, Na shares edges with 4 Na, 4 Co and 2 Mn, and corners with 6 Co. Through its 6 O, Co shares edges with 4 Na, 4 Co and 2 Mn, and corners with 6 Na. Through its 6 O, Mn shares edges with 6 Na and 6 Co.", "The relaxed crystal is itself among the listed phases, one built by analogy with a form of Na₃MnCr₃O₈.", "Occupations of the d shells' natural orbitals, out of 1 for each spin, with U = 2.3 eV on Co and 1.7 eV on Mn: Co, 0.99 × 3, 0.33 × 2 in both spins; Mn, majority 0.99 × 3, 0.51 × 2 and minority 0.33 × 2, 0.12, 0.11 × 2."]}, "run_times": {"relaxation_and_ground_state": ["The learned potential PET-OMat, first guess at the structure, which DFT may not use (15 atoms): 9 s on 4 vCPUs (AMD EPYC).", "r²SCAN+U single point, 12 runs: from 5 s (15 atoms, 50 k-points, light settings) to 74 s (15 atoms, 100 k-points, spin-polarised, light settings) on 4 vCPUs, summing to 4.7 min.", "r²SCAN+U single point, 4 runs (spin-polarised): from 11 s (15 atoms, 320 k-points) to 84 s (30 atoms, 160 k-points) on 16 vCPUs, summing to 2.4 min.", "r²SCAN+U search for the lowest filling of the orbitals, 2 runs (15 atoms, 16 k-points, spin-polarised, light settings): 4.4 to 5.2 min each on 4 vCPUs (AMD EPYC).", "r²SCAN+U relaxation (15 atoms, 4×4×4 k-mesh, spin-polarised, 6 steps): 19 s on 16 vCPUs (AMD EPYC).", "r²SCAN+U single point with band energies, 2 runs (30 atoms, 160 k-points, spin-polarised): 27 s (bands at 26 k-points) and 61 s (bands at 92 k-points) on 16 vCPUs.", "r²SCAN+U single point with band energies (30 atoms, 160 k-points, bands at 39 k-points, spin-polarised): 82 s on 4 vCPUs (AMD EPYC).", "Together these used 2.2 vCPU-hours."]}}